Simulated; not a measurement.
{"formula": "Rb2Th(SH)2S2", "space_group": "C2/m", "property": "refractive index and optical absorption", "method": {"name": "r²SCAN+rVV10 by independent particles, moved to HSE06's gap, without excitons, local fields, phonons or spin–orbit coupling", "program": "dft", "known_error": "In our tests on 54 crystals with direct gaps over 1.2 eV, it missed the refractive index measured below the gap by 3% on average, while Abbe numbers were about a quarter too high, and absorption near the edge was often only half the measured."}, "notes": ["The onsets share the error of HSE06's gap. In our tests on 150 semiconductors to which it gave 1 to 4 eV, HSE06 missed the measured gap by 0.3 eV on average, and was up to about 1 eV too narrow in ionic ones.", "The remaining notes are on the crystal's structure and ground state.", "The gap in r²SCAN+rVV10 is typically 20 to 30% too narrow, by our tests."], "structure": {"cell": {"a": 15.443, "b": 4.105, "c": 7.718, "beta": 110}, "sites": [["Rb", "4i", 0.1344, 0, 0.5791], ["Th", "2a", 0, 0, 0], ["H", "4i", 0.2285, 0, 0.0546], ["S", "4i", 0.1956, 0, 0.1953], ["S", "4i", 0.4859, 0, 0.2309]], "relaxed_in": "r²SCAN+rVV10", "starting_structure": "a calculated one from the Alexandria database"}, "values": {"refractive_index_at_long_wavelengths": 2.0, "electronic_permittivity": 3.99, "refractive_index_at_589_nm": 2.07, "refractive_index_at_589_nm_by_polarisation": {"nearly perpendicular to the bc plane": 2.0, "at 7° from c": 2.05, "along b": 2.17}, "birefringence_at_long_wavelengths": 0.134, "birefringence_at_589_nm": 0.172, "abbe_number": 17, "onset_of_direct_absorption_at_1_per_μm_eV": 3.83, "onset_above_band_gap_eV": 0.39, "onset_of_direct_absorption_at_10_per_μm_eV": 4.0, "direct_absorption_at_589_nm_per_μm": 0, "efficiency_of_an_ideal_solar_cell_0.5_μm_thick_by_direct_absorption_percent": 0.3}, "ground_state": {"method": "r²SCAN+rVV10", "program": "dft", "energy_above_hull_meV_per_atom": 70, "magnetic_order": "none"}, "notes_on_the_results": {"notes": ["Every transition is moved up by 0.56 eV, which makes the least direct gap 3.44 eV, as in HSE06. That is also its band gap.", "The transition across r²SCAN+rVV10's least direct gap, at Γ, is weak: its Kane energy 2|p|²/m is 0.04 eV, as a mean over polarisations. The first transition at that point whose mean Kane energy is 1 eV or more lies 0.53 eV higher.", "Direct absorption that is under 1 per μm, but can still matter in a thick piece, begins at the least direct gap of 3.44 eV.", "Some polarisation reaches 1 per μm at 3.79 eV, and at 4.24 eV all of them do, a spread of 0.45 eV. The first polarisation lies at 3° from c and the last perpendicular to the bc plane, 88° apart.", "Up to 10 eV, the mean ε₂, smoothed by 0.1 eV, has peaks of 3.0 at 4.5 eV, 4.7 at 5.2 eV, 4.5 at 7.0 eV and 5.3 at 8.1 eV."]}, "run_times": {"this_property": ["HSE06 single point with band energies (9 atoms, 48 k-points, bands at 5 k-points): 10 s on 16 vCPUs (AMD EPYC).", "r²SCAN+rVV10 single point with independent-particle optics (9 atoms, 80 k-points, 83 bands, k·p interpolation between the k-points): 76 s on 4 vCPUs (Intel Xeon).", "r²SCAN+rVV10 single point with independent-particle optics (9 atoms, 80 k-points, 1 k-point for the optics, 31 empty bands): 52 s on 4 vCPUs (Intel Xeon).", "Together these used 11 vCPU-minutes."]}}